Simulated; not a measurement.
{"formula": "Sb3TeS6", "space_group": "P2_1/m", "property": "vacancy", "of": {"defect": "Te vacancy", "charge": 0}, "method": {"name": "r²SCAN+rVV10 supercell, relaxed in a fixed cell", "program": "dft", "known_error": "In 25 pure metals the vacancy's energy was 0.3 eV from the measured one on average and up to 1.1 eV off; no alloy or metallic compound was checked, and of magnetic compounds only two oxides, whose O vacancies were 0.3 and 0.9 eV too high."}, "notes": ["The values leave out spin–orbit coupling."], "values": {"formation_energy_with_its_atom_put_in_its_element_eV": null, "element_as": null, "change_of_net_moment_muB": null}, "structure": {"cell": {"a": 12.329, "b": 4.098, "c": 11.532, "beta": 114.3}, "sites": [["Sb", "2e", 0.0634, 0.25, 0.3544], ["Sb", "2e", 0.4018, 0.25, 0.8579], ["Sb", "2e", 0.6397, 0.25, 0.5379], ["Te", "2e", 0.8431, 0.25, 0.016], ["S", "2e", 0.0443, 0.25, 0.8927], ["S", "2e", 0.2386, 0.25, 0.2982], ["S", "2e", 0.4353, 0.25, 0.0828], ["S", "2e", 0.4885, 0.25, 0.6277], ["S", "2e", 0.762, 0.25, 0.1745], ["S", "2e", 0.8737, 0.25, 0.4983]], "relaxed_in": "r²SCAN+rVV10", "starting_structure": "a calculated one from the Alexandria database"}, "ground_state": {"method": "r²SCAN+rVV10", "program": "dft", "energy_above_hull_meV_per_atom": 102, "magnetic_order": "none"}, "notes_on_the_results": {"notes": ["Its energy isn't settled. Of the 39 atoms over 5.0 Å away, it moves 5 by more than the 0.5 Å that is allowed. The largest such move is S's 0.70 Å, so the supercell may be too small for it, or the crystal unstable. The crystal itself has a lower form, into which the defect lets it relax. With the atom put back, the supercell of 60 atoms relaxes to 19 meV per atom under the crystal, or 1.13 eV in all. There S has moved furthest, by 0.68 Å, and to within 0.1 Å the space group is Pm. In a supercell of 60 atoms that repeats every 11.5 Å, the calculation gave 0.03 eV for the vacancy, against trigonal Te (space group P3_121). The vacancy is set against the supercell relaxed without it, which lies 1.13 eV under the undistorted crystal. A lone vacancy's energy in this crystal may be very different, so nothing here counts as a value. A learned potential (PET-OMat) finds the crystal itself ready to distort, as DFT does, so DFT started from the undistorted crystal. Other minima weren't looked for, and one may be lower."]}, "run_times": {"this_property": ["The learned potential PET-OMat, relaxations of a supercell with a vacancy (59 atoms, 1 defect position): 78 s on 16 vCPUs (Intel Xeon).", "r²SCAN+rVV10 relaxation in a fixed cell, 2 runs (16 k-points): 2.1 min (60 atoms, 11 steps) and 5.5 min (59 atoms, 16 steps) on 16 vCPUs (Intel Xeon).", "r²SCAN+rVV10 single point, 4 runs: from 9 s (20 atoms, 48 k-points) to 2.1 min (60 atoms, 90 k-points) on 16 vCPUs, summing to 4.3 min.", "Together these used 3.5 vCPU-hours.", "Its runs, timed or not, include those on the perfect crystal, but not any shared ones behind its element's energy."]}}